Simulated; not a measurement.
{"formula": "C20H18N4O12S2", "space_group": "P-1", "property": "band gap", "method": {"name": "HSE06, without phonons or spin–orbit coupling, but for the values that name the coupling", "program": "dft", "known_error": ""}, "notes": ["Coordinates of k are in the reciprocal axes of the conventional cell."], "structure": {"cell": {"a": 5.204, "b": 8.257, "c": 12.538, "alpha": 87.94, "beta": 90.51, "gamma": 87.08}, "sites": [["C", "2i", 0.0169, 0.4192, 0.0223], ["C", "2i", 0.0292, 0.8042, 0.8795], ["C", "2i", 0.1826, 0.1725, 0.0584], ["C", "2i", 0.2419, 0.1294, 0.5817], ["C", "2i", 0.3329, 0.6706, 0.6199], ["C", "2i", 0.3306, 0.6795, 0.4216], ["C", "2i", 0.3531, 0.1737, 0.6758], ["C", "2i", 0.3449, 0.179, 0.4837], ["C", "2i", 0.4399, 0.7239, 0.5179], ["C", "2i", 0.4318, 0.7309, 0.3257], ["H", "2i", 0.084, 0.528, 0.6808], ["H", "2i", 0.076, 0.0554, 0.5826], ["H", "2i", 0.1137, 0.8815, 0.8202], ["H", "2i", 0.165, 0.6059, 0.4242], ["H", "2i", 0.2813, 0.5951, 0.865], ["H", "2i", 0.3113, 0.0672, 0.0529], ["H", "2i", 0.2717, 0.1359, 0.7514], ["H", "2i", 0.3456, 0.3358, 0.9408], ["H", "2i", 0.3397, 0.175, 0.3343], ["O", "2i", 0.0598, 0.5935, 0.2302], ["O", "2i", 0.1457, 0.5702, 0.6112], ["O", "2i", 0.2354, 0.132, 0.3938], ["O", "2i", 0.231, 0.8348, 0.1445], ["O", "2i", 0.4128, 0.7156, 0.7067], ["O", "2i", 0.4785, 0.5793, 0.147], ["N", "2i", 0.1299, 0.6511, 0.9037], ["N", "2i", 0.2071, 0.3119, -0.0012], ["S", "2i", 0.2874, 0.6825, 0.2041]], "relaxed_in": "r²SCAN+rVV10", "starting_structure": "a measured one from the Crystallography Open Database"}, "values": {"band_gap_eV": 3.46, "gap_type": "direct", "valence_top_at": "zone-boundary point k = (0.5, 0.5, 0.5)", "conduction_bottom_at": "zone-boundary point k = (0.5, 0.5, 0.5)", "least_direct_gap_eV": 3.46, "band_gap_with_spin_orbit_eV": 3.46}, "ground_state": {"method": "r²SCAN+rVV10", "program": "dft", "energy_above_hull_meV_per_atom": 194, "band_gap_eV": 2.67, "magnetic_order": "none"}, "notes_on_the_results": {"notes": ["Spin–orbit coupling doesn't change the gap in r²SCAN on this structure, and so is taken not to change HSE06's.", "The remaining notes are on the crystal's structure and ground state.", "Its volume ends 6% smaller than in the measured structure from which it began. The calculation leaves out thermal and zero-point expansion."]}, "run_times": {"this_property": ["HSE06 single point with band energies (56 atoms, 20 k-points, bands at 6 k-points): 43 s on 32 vCPUs (Intel Xeon).", "r²SCAN single point, 2 runs (56 atoms): 14 s (20 k-points) and 33 s (80 k-points) on 16 vCPUs (Intel Xeon).", "r²SCAN single point with band energies, 3 runs (56 atoms, 20 k-points): from 25 s (bands at 27 k-points) to 40 s (bands at 81 k-points) on 16 vCPUs (Intel Xeon), summing to 98 s.", "r²SCAN+SOC single point with band energies (56 atoms, 20 k-points, with a search for the band edges over many further k-points): 69 s on 16 vCPUs (Intel Xeon).", "Together these used 80 vCPU-minutes.", "Of these, the runs added for a study of the band edges with spin–orbit coupling (methods run: r²SCAN, r²SCAN+SOC) used 57 vCPU-minutes.", "A calculation may also rest on runs that weren't added for it."]}}